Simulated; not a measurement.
{"formula": "Y2FeAl3", "space_group": "R-3m", "property": "Bader charges", "method": {"name": "r²SCAN, with Bader's analysis of the density", "program": "our DFT code", "known_error": "In our tests on over 100 crystals, our DFT code's and VASP's mean charges of an element differed by 0.01 e in the median, and by about 0.3 e at most, in perchlorates, where our DFT code's match a calculation with all the electrons."}, "notes": ["A Bader charge is not an oxidation state: in a salt it's usually smaller, and in an alloy it also counts how the atoms share the space.", "Our own script averages the atoms' charges, and gives any maximum of the density on a bond between two like atoms of a non-metal or metalloid to those atoms.", "Electrons between the atoms, as in an electride, count as an atom's unless the density has a maximum there.", "The remaining notes are on the crystal's structure and ground state.", "r²SCAN puts the magnetic metals Cr, Fe and Co too low in energy beside many of their compounds, so one that has been made can seem unstable, most of all where that element is among its competing phases.", "r²SCAN can give a metal moments that are too large, or that the real one lacks, and can choose the wrong order."], "structure": {"cell": {"a": 5.544, "c": 13.146}, "sites": [["Y", "6c", 0, 0, 0.3741], ["Fe", "3a", 0, 0, 0], ["Al", "9d", 0.5, 0, 0.5]], "relaxed_in": "r²SCAN", "starting_structure": "a calculated one from the Materials Project"}, "values": {"mean_charges_e": {"Y": 1.43, "Fe": -1.07, "Al": -0.59}, "mean_basin_volumes_Å3": {"Y": 16.6, "Fe": 21.4, "Al": 20.7}}, "ground_state": {"method": "r²SCAN", "program": "our DFT code", "energy_above_hull_meV_per_atom": 25, "magnetic_order": "ferromagnetic"}, "notes_on_the_results": {"notes": ["The remaining notes are on the crystal's structure and ground state.", "Another structure of this formula, one from Alexandria in space group P6_3/mmc, lies 12 meV per atom below the crystal."]}, "run_times": {"this_property": ["Our DFT code, r²SCAN single point with Bader charges (6 atoms, 784 k-points, spin-polarised): 99 s on 4 vCPUs (Intel Xeon)."]}}